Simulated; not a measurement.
{"formula": "BaMo(BO3)2", "space_group": "P-1", "property": "magnetic ground state among collinear orders", "method": {"name": "r²SCAN+U (U = 2.7 eV on Mo)", "program": "dft", "known_error": "On oxides and halides with a U in our tests, it told rightly whether a magnet has a net moment or is an antiferromagnet in 158 of 184, missed measured ordered moments by 0.3 μB on average, and gave an order to 10 of 11 that really have none. Its competing phases and elements may have used any of our builds. Put on one zero, their energies agreed within 0.13 meV per atom in nine of ten, but about one magnetic run in fifty ended in another state."}, "notes": ["The moments are spins alone, and a site's is that within a sphere whose radius is about 0.4 of its atom's shortest bond. That holds only a third to three quarters of a 4d or 5d ion's spin.", "The gap in r²SCAN+U may be too narrow, but a U on Mo or W can also open a gap in a crystal that is really a metal.", "With a U, an order of the d orbitals can distort a crystal far more than it really does."], "caution": "Some of these results are doubtful; see the notes after them.", "values": {"magnetic_order": "antiferromagnetic", "kind_of_order_is_decided_in_this_method": true, "net_moment_μB_per_formula_unit": 0.0, "site_moments_μB": {"Mo": [1.13, -1.13]}, "list_of_orders": [{"order": "the ground state's order (spins opposed in none of the Mo–Mo pairs at 5.03 Å, all at 5.12 Å, none at 6.32 Å and all at 6.40 Å)", "energy_meV_per_magnetic_atom": -4.7}, {"order": "spins opposed in none of the Mo–Mo pairs at 5.03 Å, all at 5.12 Å, all at 6.32 Å and none at 6.40 Å", "energy_meV_per_magnetic_atom": -4.7}, {"order": "spins opposed in all of the Mo–Mo pairs at 5.03 Å, half at 5.12 Å, none at 6.32 Å and all at 6.40 Å", "energy_meV_per_magnetic_atom": -2.8}, {"order": "spins opposed in all of the Mo–Mo pairs at 5.03 Å, half at 5.12 Å, all at 6.32 Å and none at 6.40 Å", "energy_meV_per_magnetic_atom": -2.7}, {"order": "parallel spins", "energy_meV_per_magnetic_atom": 0}]}, "structure": {"cell": {"a": 5.026, "b": 5.113, "c": 6.322, "alpha": 91.62, "beta": 111.6, "gamma": 119.34}, "sites": [["Ba", "1a", 0, 0, 0], ["Mo", "1g", 0, 0.5, 0.5], ["B", "2i", 0.462, 0.2264, 0.6999], ["O", "2i", 0.2284, 0.5505, 0.2912], ["O", "2i", 0.2457, 0.3155, 0.7012], ["O", "2i", 0.3977, 0.9395, 0.7209]], "relaxed_in": "r²SCAN+U (U = 2.7 eV on Mo)", "starting_structure": "a calculated one from the Alexandria database"}, "ground_state": {"method": "r²SCAN+U", "program": "dft", "energy_above_hull_meV_per_atom": 29}, "notes_on_the_results": {"notes": ["By their coarse meshes of k-points, the list's energies can be several meV off.", "The crystal's relaxation began in space group R-3 with 10 atoms in the primitive cell, and didn't keep that symmetry.", "Spins are parallel out to 5.03 Å, and opposed in all of the Mo–Mo pairs at 5.12 Å and in none at 6.32 Å. The spins form alternating (010) layers, 4.3 Å apart.", "This is the lowest state found from nine collinear starts. The list's distances and energies, per Mo, are from rougher runs with fewer k-points, on the structure relaxed from parallel spins. With the full k-points, and relaxed only where that promised a gain, this state lies 4.7 meV per Mo below parallel spins. Relaxing this order promised next to no gain, so its structure is the one to which the parallel start relaxed. The list leaves out further states, from −0.1 up.", "The electrons with a U may settle in several states, and this is the lowest that a search found in this cell. The orbitals with a U have less symmetry than the starting structure, and the atoms were free to follow. A run that starts from free atoms' orbitals, with high parallel spins, ends instead in a metal. That lies 23 meV per atom above the lowest state that a search of the orbitals finds, with both on a starting guess that a learned potential had relaxed and DFT hadn't."]}}